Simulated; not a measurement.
{"formula": "Sb2TeS2", "space_group": "R3m", "property": "surface energy and band edges", "of": {"face": "(0 1 -1 8)", "terminations": ["S, with Sb at 0.12 Å beneath it as cut", "Te, with Sb at 0.42 Å beneath it as cut"]}, "method": {"name": "r²SCAN+rVV10 on a slab", "program": "dft"}, "notes": ["The cut breaks 5.6 Sb–S (2.70 to 2.93 Å) and 1.9 Sb–Te (2.94 Å) bonds per nm², for the two new faces together.", "The slab's two sides differ, so its energy and stress are their means, and any pair of numbers is in the order of the terminations.", "The slab is bare and stoichiometric. A learned potential (PET-OMat) chose its cut.", "The values leave out spin–orbit coupling.", "The remaining notes are on the crystal's structure and ground state.", "Without spin–orbit coupling, a narrow gap in r²SCAN+rVV10 of a compound of Sb, Te, Hg or Tl can be too wide as well as too narrow.", "With spin–orbit coupling a gap in r²SCAN+rVV10 is usually too narrow, so it needn't be nearer the real one than the gap without."], "caution": "Some of these results are doubtful; see the notes after them.", "values": {"mean_surface_energy_J_per_m2": null, "ionisation_energy_eV": null, "electron_affinity_eV": null}, "structure": {"cell": {"a": 4.026, "c": 28.719}, "sites": [["Sb", "3a", 0, 0, 0], ["Sb", "3a", 0, 0, 0.2121], ["Te", "3a", 0, 0, 0.3958], ["S", "3a", 0, 0, 0.6048], ["S", "3a", 0, 0, 0.8312]], "relaxed_in": "r²SCAN+rVV10", "starting_structure": "a calculated one from the Alexandria database", "slab": {"atoms": 40, "thickness_A": 20.0, "surface_cell": {"a": 4.03, "b": 13.34, "gamma": 90.0}}}, "ground_state": {"method": "r²SCAN+rVV10", "program": "dft", "energy_above_hull_meV_per_atom": 44, "magnetic_order": "none"}, "notes_on_the_results": {"notes": ["As cut, the slab has an electric field inside, from a polar cut or from charge that passes between its sides, and it wasn't relaxed. Another termination of this face needn't have one. Such a field tilts a slab's levels, and makes its energy depend on its thickness. So its figures are unreliable, and none is given as a value."], "on_the_method": {"known_error": "None applies, since it gives no value."}}, "run_times": {"this_property": ["The learned potential PET-OMat, first guess at the structure, which DFT may not use (5 atoms): 7 s on 4 vCPUs (Intel Xeon).", "The learned potential PET-OMat, screening and relaxations of candidate slabs, 3 runs (at most 128 atoms): from 56 s (1 face) to 2.3 min (13 faces) on 16 vCPUs, summing to 4.6 min.", "r²SCAN+rVV10 single point, 2 runs: 24 s (15 atoms, 49 k-points, cell with vacuum) and 53 s (5 atoms, 1,372 k-points) on 4 vCPUs (Intel Xeon).", "r²SCAN+rVV10 single point, 3 runs (cell with vacuum): from 9 s (15 atoms, 196 k-points) to 93 s (45 atoms, 14 k-points) on 16 vCPUs, summing to 2.5 min.", "r²SCAN+rVV10 single point, 3 runs (5 atoms): from 12 s (196 k-points) to 26 s (294 k-points) on 4 vCPUs (Intel Xeon), summing to 60 s.", "r²SCAN+rVV10 single point with band energies, 2 runs (5 atoms, bands at 1 k-point): 8 s (147 k-points) and 8 s (121 k-points) on 4 vCPUs (Intel Xeon).", "HSE06 single point with band energies (5 atoms, 121 k-points, bands at 6 k-points): 46 s on 16 vCPUs (Intel Xeon).", "Together these used 2.3 vCPU-hours.", "These runs were for 3 cuts of its faces together."]}}